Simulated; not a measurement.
{"formula": "Rb2AgAsS4", "space_group": "P-1", "property": "Seebeck coefficient against doping and temperature", "of": {"carriers": "electrons"}, "method": {"name": "Boltzmann equation at a constant relaxation time, on HSE06's bands with spin–orbit coupling, as our own script fitted them to its levels and r²SCAN's", "program": "The DFT code and BoltzTraP2 26.3.1", "known_error": "In our only tests with gaps over 1 eV in r²SCAN, on three oxides and TiCoSb, whose gaps reach 2.2 eV, it fell short of all 14 measured coefficients, typically by a third. Our checks add no k-points between the lines that a note describes, so a value can occasionally be off by several times what they show, above all where many bands cross near an edge, as in a supercell."}, "notes": ["Each mass is that of one parabolic band with as many electrons and the same conductivity or Seebeck coefficient.", "The values without an axis are for grains of all orientations side by side. In so low a symmetry the axes are the conductivity's principal ones, which are found anew at each doping and temperature.", "While one sign of carrier conducts, the coefficient depends on how the relaxation time changes with energy, and not on its length. The second set of values has scattering in proportion to the density of states, which in doped crystals missed measurements by more, nearly always falling short, and sometimes had the wrong sign.", "Doping only moves the Fermi level in the static crystal's bands, which is crude at 10²¹ per cm³. Phonon drag and polarons are left out, and whether the crystal can be so doped or so heated isn't calculated.", "The remaining notes are on the crystal's structure and ground state.", "r²SCAN+rVV10 puts Cu's and Ag's filled d levels too high, so such a compound's gap is typically 0.6 to 1.1 eV too narrow, and can close."], "structure": {"cell": {"a": 6.708, "b": 6.953, "c": 10.945, "alpha": 94.98, "beta": 108.74, "gamma": 111.09}, "sites": [["Rb", "2i", 0.0578, 0.0174, 0.306], ["Rb", "2i", 0.3472, 0.7324, 0.1023], ["Ag", "2i", 0.3017, 0.5985, 0.4159], ["As", "2i", 0.3629, 0.6442, 0.7357], ["S", "2i", 0.055, 0.5637, 0.785], ["S", "2i", 0.3295, 0.224, 0.086], ["S", "2i", 0.3311, 0.3549, 0.6188], ["S", "2i", 0.3759, 0.877, 0.614]], "relaxed_in": "r²SCAN+rVV10", "starting_structure": "a calculated one from the Open Quantum Materials Database"}, "values": {"net_doping_per_cm3": [1e+18, 1e+19, 1e+20, 1e+21], "seebeck_coefficient_microvolt_per_K": {"300 K": [-423, -233, -96, -37], "600 K": [-548, -353, -184, -75], "900 K": [-629, -432, -247, -104]}, "seebeck_coefficient_with_scattering_by_density_of_states_microvolt_per_K": {"300 K": [-361, -171, -23, -16], "600 K": [-456, -260, -85, -21], "900 K": [-525, -328, -143, -37]}, "seebeck_coefficient_by_axis_microvolt_per_K": {"best conducting": {"300 K": [-435, -245, -114, -43], "600 K": [-574, -380, -209, -84], "900 K": [-655, -458, -271, -113]}, "second": {"300 K": [-413, -222, -76, 4], "600 K": [-513, -317, -140, -26], "900 K": [-575, -378, -190, -54]}, "third": {"300 K": [-408, -216, -56, -7], "600 K": [-499, -302, -122, -25], "900 K": [-564, -367, -179, -39]}}, "conductivity_over_relaxation_time_1e18_per_ohm_m_s": {"300 K": [0.047, 0.46, 3.7, 20], "600 K": [0.036, 0.35, 3.1, 19], "900 K": [0.028, 0.27, 2.5, 18]}, "conductivity_over_relaxation_time_by_axis_1e18_per_ohm_m_s": {"best conducting": {"300 K": [0.074, 0.73, 6.6, 52], "600 K": [0.065, 0.65, 6.1, 49], "900 K": [0.057, 0.57, 5.5, 46]}, "second": {"300 K": [0.039, 0.38, 2.6, 5.6], "600 K": [0.025, 0.24, 1.9, 5.6], "900 K": [0.016, 0.15, 1.3, 5.2]}, "third": {"300 K": [0.029, 0.27, 1.7, 3.1], "600 K": [0.017, 0.16, 1.2, 3.0], "900 K": [0.01, 0.097, 0.79, 2.8]}}, "fermi_level_above_the_conduction_band_bottom_eV": {"300 K": [-0.06, 0.0, 0.11, 0.3], "600 K": [-0.19, -0.07, 0.07, 0.29], "900 K": [-0.36, -0.18, 0.01, 0.27]}, "conductivity_mass_in_electron_masses": {"300 K": [0.6, 0.61, 0.77, 1.4], "600 K": [0.79, 0.8, 0.92, 1.5], "900 K": [1.0, 1.0, 1.1, 1.6]}, "seebeck_mass_in_electron_masses": {"300 K": [0.58, 0.59, 0.74, 1.2], "600 K": [0.76, 0.78, 0.9, 1.3], "900 K": [0.95, 0.96, 1.0, 1.3]}, "highest_power_factor_over_relaxation_time_1e10_W_per_m_K2_s": {"300 K": 4.2, "600 K": 12, "900 K": 21}, "doping_at_that_power_factor_per_cm3": {"300 K": 4e+20, "600 K": 4e+20, "900 K": 5e+20}, "seebeck_coefficient_at_that_power_factor_microvolt_per_K": {"300 K": -65, "600 K": -114, "900 K": -142}, "with_a_coefficient_of_at_least_100_microvolt_per_K": {"highest_power_factor_over_relaxation_time_1e10_W_per_m_K2_s": {"300 K": 3.3}, "doping_at_that_power_factor_per_cm3": {"300 K": 9e+19}, "seebeck_coefficient_at_that_power_factor_microvolt_per_K": {"300 K": -101}}, "gap_of_these_bands_eV": 2.67}, "ground_state": {"method": "r²SCAN+rVV10", "program": "dft", "energy_above_hull_meV_per_atom": 0, "magnetic_order": "none"}, "notes_on_the_results": {"notes": ["The bands are r²SCAN's, corrected by a fit to HSE06's own levels at 37 k-points. Near the edges the fit misses a point that is left out of it by about 4 meV, on average.", "The bands have a gap of 2.67 eV, against a gap of 1.90 eV in r²SCAN with spin–orbit coupling.", "Within 0.3 eV of their bottom, the conduction bands have minima at Γ (one valley).", "The sums count the calculated bands' states within 1.2 eV of the band edges, with BoltzTraP2's limit on the Fermi function's argument (fd._FD_XMAX) set to 60. For the second set, our script finds the mean squared velocity at each energy in bins of 0.005 meV, on up to eight randomly shifted k-meshes.", "BoltzTraP2 interpolated the bands from 561 k-points that symmetry leaves distinct, and misses further points near the edges by about 1 meV. The crystal's lattice planes lie up to 10.1 Å apart, so each k-point near a band edge was put on a line of 12 across the zone, at right angles to those planes. As a check, the sums were repeated with lines of half as many, and with a Fourier series that is smoother from one line to the next, each time with other random shifts. That changes the given tables of Seebeck coefficients and conductivities by 2% or less, with a coefficient's size taken as at least 86 μV/K and at most 500.", "The highest power factor is sought among the dopings of 10¹⁷ to 10²¹ per cm³ that give the coefficient the carriers' own sign, and leave the Fermi level within 0.5 eV of the gap. At 300 K its coefficient is under 100 μV/K in size, so the carriers' own conduction of heat would leave a poor thermoelectric."]}, "run_times": {"this_property": ["r²SCAN single point (16 atoms, 24 k-points): 17 s on 4 vCPUs (AMD EPYC).", "r²SCAN single point (16 atoms, 90 k-points): 14 s on 16 vCPUs (AMD EPYC).", "r²SCAN single point with band energies, 2 runs (16 atoms, 24 k-points): 9 s (bands at 21 k-points) and 17 s (bands at 105 k-points) on 16 vCPUs (AMD EPYC).", "r²SCAN+SOC single point with band energies, 5 runs (16 atoms, 24 k-points): from 16 s (bands at 7 k-points) to 62 s (bands at 86 k-points) on 16 vCPUs (AMD EPYC), summing to 3.4 min.", "Gaussian-process model of a hybrid's correction to the bands, 3 runs: 2 s each on 4 vCPUs (Intel Xeon), summing to 6 s.", "HSE06+SOC single point with band energies, 3 runs (16 atoms, 12 k-points, light settings): from 72 s to 81 s (both of those: bands at 9 k-points) on 32 vCPUs, summing to 3.9 min.", "r²SCAN+SOC single point with band energies, 4 runs (16 atoms, 24 k-points): from 52 s (bands at 87 k-points) to 3.0 min (bands at 86 k-points) on 16 vCPUs (Intel Xeon), summing to 8.6 min.", "BoltzTraP2, band interpolation and Boltzmann transport, 3 runs (16 atoms, 12 bands): from 16 s to 16 s (both of those: 561 irreducible k-points) on 4 vCPUs (AMD EPYC), summing to 48 s.", "BoltzTraP2, band interpolation and search for valleys (16 atoms, 12 bands, 220 irreducible k-points): 3 s on 4 vCPUs (AMD EPYC).", "Together these used 5.5 vCPU-hours."]}}